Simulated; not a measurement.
{"formula": "Rb4Cd3SnCl12", "space_group": "Im-3m", "property": "orbital make-up of the electronic states", "method": {"name": "r²SCAN+rVV10, with Löwdin's projections of the states", "program": "our DFT code", "known_error": "In our tests on 61 crystals, our DFT code and VASP agreed within 0.05 eV on a centre and 1 point on a share nine times in ten, but another choice of orbitals often changes a share by 10 to 60% of itself, and typically moves a centre by 0.1 eV, or by 0.3 for an early metal's d and 0.7 for a metal's p."}, "notes": ["Our DFT code projects the states on free atoms' orbitals, made orthogonal by Löwdin's method, and our own script averages over energy, so counts and shares are approximate.", "A shell's centre is the mean energy of the middle 80% of its filled states, over all its element's atoms, and its marks are the means around their 10% and 90% points. Its count includes its share of the bonds, so a formally empty shell has one too.", "In our tests against measurement (in arXiv:1505.05245 and arXiv:2007.11150), r²SCAN put the d states of Zn and Cd 1.6 to 3.2 eV too high.", "Energies are from the valence-band top, and states are counted down to −17 eV. A shell may have gaps between its marks, so its centre is a mean and needn't be a level. Weight in a distant band can pull a mark far out, and the centre too.", "The shares of the highest filled and the lowest empty state are means over any states that are degenerate with them. Those within 0.3 eV can differ, since a flatter band nearby can outweigh that state.", "These states are calculated without spin–orbit coupling, which would split Rb 4p and Sn 5p.", "The remaining notes are on the crystal's structure and ground state.", "The gap of a halide in r²SCAN+rVV10 is typically 25 to 35% too narrow, by our tests."], "caution": "Some of these results are doubtful; see the notes after them.", "structure": {"cell": {"a": 10.511}, "sites": [["Rb", "8c", 0.25, 0.25, 0.25], ["Cd", "6b", 0, 0.5, 0.5], ["Sn", "2a", 0, 0, 0], ["Cl", "12d", 0.25, 0, 0.5], ["Cl", "12e", 0.2578, 0, 0]], "relaxed_in": "r²SCAN+rVV10", "starting_structure": "a calculated one from the Alexandria database"}, "values": {"filled_shells": {"Rb 4p": {"electrons_per_atom": 6.0, "centre_eV": -10.68, "lower_mark_eV": -10.7, "upper_mark_eV": -10.6}, "Cd 4d": {"electrons_per_atom": 10.0, "centre_eV": -8.29, "lower_mark_eV": -8.6, "upper_mark_eV": -7.6}, "Sn 5s": {"electrons_per_atom": 1.9, "centre_eV": -4.84, "lower_mark_eV": -9.9, "upper_mark_eV": -0.5}, "Sn 5p": {"electrons_per_atom": 1.4, "centre_eV": null, "lower_mark_eV": null, "upper_mark_eV": -3.1}, "Cl 3p": {"electrons_per_atom": 5.7, "centre_eV": -3.04, "lower_mark_eV": -5.0, "upper_mark_eV": -2.2}}, "shares_within_0.3_eV_of_the_valence_band_top_percent": {"Cl 3p": 59, "Sn 5s": 32, "Cd 4d": 3, "the rest": 5}, "shares_within_0.3_eV_of_the_conduction_band_bottom_percent": {"Sn 5p": 19, "Cl 3p": 15, "Sn 5s": 1, "the rest": 65}, "shares_of_the_highest_filled_state_percent": {"Cl 3p": 61, "Sn 5s": 31, "Cd 4d": 4, "the rest": 4}, "shares_of_the_lowest_empty_state_percent": {"Sn 5p": 20, "Cl 3p": 12, "the rest": 68}}, "ground_state": {"method": "r²SCAN+rVV10", "program": "our DFT code", "energy_above_hull_meV_per_atom": 35, "magnetic_order": "none"}, "notes_on_the_results": {"notes": ["Part of Sn 5p lies far down, among the s bands, which pull its lower mark down to −15.7 eV, and can pull its centre too, which comes out at −6.91 eV, so neither is given as a value.", "The highest energy at which Rb 4p holds most of the states is −10.63 eV, and the next band begins 1.75 eV above that.", "The rest of the states lies in shells that aren't named, such as most elements' outer s, or in no orbital, as between the atoms. At the conduction-band bottom it is so large that the named shells are a poor description. Most metals' empty p shells aren't projected on, so their neighbours' counts and shares take in part of that weight."]}, "run_times": {"this_property": ["Our DFT code, r²SCAN+rVV10 single point with density of states (20 atoms, 4×4×4 k-mesh, 8×8×8 k-mesh for the density of states): 25 s on 16 vCPUs (Intel Xeon)."]}}